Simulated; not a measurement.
{"material": "amorphous Pd₈₁Si₁₄Cu₅", "nominal_atomic_percent": {"Cu": 5.0, "Pd": 81.0, "Si": 14.0}, "how_its_cells_were_made": "The learned potential PET-MAD-S 1.6 cooled 6 melts of about 100 atoms (starting temperature 1800 to 1900 K) at 20 to 21 K/ps, with its pressure corrected to DFT's, to 45% of their starting temperature, and then to 300 K in a few ps. VASP, in r²SCAN at one k-point, without spin, then relaxed each glass's atoms and volume at 0 K. So fast a quench leaves more disorder than a real glass has, and the composition may really crystallise or unmix.", "cell": "Number 4 of 6. One cell's values scatter about the glass's.", "atoms_in_the_cell": {"Cu": 6, "Pd": 82, "Si": 14}, "structure": {"method": "A learned potential's quench, relaxed in r²SCAN by VASP.", "cubic_cell_side_angstrom": 11.474, "positions_angstrom": {"Cu": [[3.93, 3.04, 2.72], [0.79, 6.84, 11.2], [4.02, 11.31, 6.84], [11.29, 2.08, 2.17], [7.46, 8.56, 0.38], [5.48, 5.67, 8.37]], "Pd": [[3.04, 2.16, 7.49], [1.09, 6.77, 2.28], [10.44, 5.61, 6.5], [2.01, 9.66, 6.58], [1.9, 0.7, 5.61], [8.74, 5.02, 4.39], [9.45, 1.15, 5.48], [2.44, 9.79, 2.21], [5.12, 9.29, 1.36], [10.44, 4.79, 2.28], [1.04, 5.51, 4.74], [9.4, 9.82, 4.98], [8.14, 2.2, 7.82], [0.59, 10.29, 4.18], [7.83, 4.79, 7.17], [3.5, 5.56, 3.46], [6.0, 6.01, 5.69], [7.88, 3.8, 0.86], [3.53, 5.41, 6.38], [5.11, 7.94, 3.87], [2.49, 3.27, 5.0], [11.14, 3.22, 4.52], [1.67, 11.4, 8.73], [1.94, 1.07, 2.97], [1.33, 4.46, 7.47], [9.75, 0.09, 2.79], [4.36, 0.35, 2.13], [7.19, 11.27, 1.28], [3.13, 10.92, 11.2], [9.49, 1.72, 0.49], [5.45, 7.9, 10.1], [6.21, 4.77, 3.17], [11.37, 6.31, 8.97], [4.58, 1.53, 4.72], [9.69, 5.31, 10.98], [8.45, 7.43, 5.95], [6.56, 9.57, 5.57], [0.26, 3.73, 0.13], [5.18, 4.04, 0.67], [2.32, 7.96, 4.4], [5.27, 1.09, 8.78], [8.17, 6.44, 1.8], [7.98, 9.32, 9.51], [0.12, 2.15, 6.94], [2.7, 5.27, 0.44], [11.16, 10.96, 6.85], [10.47, 7.18, 4.1], [0.69, 9.46, 0.13], [5.42, 3.37, 7.16], [3.73, 3.82, 9.58], [6.52, 3.49, 9.71], [0.57, 0.74, 11.37], [10.33, 0.96, 9.13], [7.37, 0.31, 4.01], [1.28, 8.7, 9.1], [10.23, 3.85, 8.69], [7.07, 5.93, 10.75], [6.32, 2.17, 2.41], [1.53, 3.89, 2.54], [5.36, 6.64, 1.32], [6.39, 0.64, 6.46], [10.35, 9.02, 2.18], [1.33, 7.13, 6.82], [8.66, 6.64, 8.76], [3.02, 6.53, 9.01], [10.2, 8.62, 7.85], [7.73, 0.72, 10.09], [3.74, 10.34, 4.53], [2.73, 2.38, 0.52], [3.89, 9.63, 8.72], [4.16, 8.05, 6.51], [8.5, 10.85, 7.43], [9.97, 8.01, 10.73], [3.05, 8.07, 11.37], [5.74, 10.49, 10.52], [7.12, 2.9, 5.1], [5.32, 1.55, 11.38], [8.88, 2.63, 3.08], [7.69, 9.0, 2.96], [9.59, 10.59, 11.44], [1.19, 2.55, 9.43], [6.54, 7.94, 7.71]], "Si": [[9.53, 3.39, 6.25], [3.24, 1.37, 9.91], [6.16, 10.28, 8.07], [11.35, 8.64, 5.73], [4.83, 3.93, 4.94], [10.98, 10.23, 9.52], [5.73, 10.36, 3.36], [8.71, 2.95, 10.19], [3.36, 7.61, 2.19], [10.42, 6.88, 1.27], [0.36, 11.06, 1.9], [1.47, 4.84, 9.86], [4.68, 5.78, 10.64], [7.32, 6.91, 3.96]]}}, "density": {"method": "The volume that VASP's r²SCAN gave after the learned potential's quench.", "known_error": "Against 31 measured amorphous metals it was 3% high on average, and its root-mean-square error in a change was 9%.", "g_per_cm3": 10.4}, "resistivity": {"method": "Calculated by the Kubo–Greenwood formula, in r²SCAN without spin, by our plane-wave PAW DFT code, at 500 eV on a shifted 3×3×3 mesh. The formula's delta function is broadened to a half-width of 0.1 eV at 1/e of its height. The conductivity is averaged over the axes. The structure is VASP's relaxed one, with no thermal motion, so the temperature enters only by the Fermi function. Spin–orbit coupling, localisation beyond the cell, and a real sample's impurities, voids and surfaces are left out.", "known_error": "It narrowly missed our bar on 93 measured amorphous metals with under 40% of Mn, Fe and Co. It was about 10% low on average, and the root-mean-square error of the logarithm was 26% (32% among films), against 53% for one constant. By a split made afterwards, the 71 that are based on transition metals give 21% against 28%, with 83% of clearly different pairs in the right order, where our bar is 85%. All ten that measure over 300 µΩ cm came out at 0.4 to 0.7 of that. Only one of the 93 held nitrogen, and none was a boride or phosphide of an early transition metal.", "cautions": ["Some of these results are doubtful; see the notes after them."], "at_300_k_microohm_cm": 83.3, "at_other_broadenings_microohm_cm": {"0.05 eV": 75.8, "0.2 eV": 99.4, "0.4 eV": 134.0}, "notes_on_the_results": {"cautions": ["In this cell, the program found no broadening at which the conductivity is level at 300 K.", "Among the 16 checked alloys that were calculated at under 100 µΩ cm, one constant did nearly as well as this method (27% against 24%), and so good a conductor can need a larger cell."]}}, "density_of_states": {"method": "Our sums over the same levels, in r²SCAN without spin, by our plane-wave PAW DFT code, each broadened by exp(−x²/s²) with s = 0.15 eV, and counting both spins.", "known_error": "It wasn't checked against measurements. A measured Sommerfeld coefficient is larger than the bare one, by the electrons' coupling to vibrations and spins.", "at_the_fermi_level_per_ev_and_atom": 0.48}, "run_times": ["r²SCAN ground state and Kubo–Greenwood sums in our DFT code (102 atoms): 330 s on 16 vCPUs (AMD EPYC)."]}